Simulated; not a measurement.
{"series": "A molecule parts over two of the surface's atoms (the etchant: HX; the proton's relay: none; the surface: bare amorphous InGaZnO₄; the earlier steps: 1 × HX on one O; the atoms to which its halves are drawn: Ga and OH)", "what_changes": "the halogen X", "about": "These values are gathered from the members' own records, and the series may have further members that aren't given here. A pair of members is compared in the methods that have both. The methods disagree on it if two put it in opposite orders, each by more than any stated margin, and it's otherwise too close to tell if one is within that margin. Signs are counted likewise. A percentage is null where the mean size is within the margin. Agreement between methods doesn't show that they're right.", "quantities": [{"quantity": "the reaction energy, in eV", "methods_and_checks": ["Plane-wave PAW DFT on slabs in the DFT code, with no zero-point terms. A learned potential proposed the structures, r²SCAN+rVV10 converged them, and any other method is a single point on those. This sort of step hasn't been checked against measurements. Where 17 saddles from the same search were set against experiments, mostly for small molecules on silicon and metals, r²SCAN+rVV10's energy from the gas was off by 0.38 eV on average (70% of their mean size), and too low in 16. RPBE has no dispersion term, so can put a state that dispersion binds, as it does a large adsorbed molecule, far too high. The methods' agreement is therefore also counted without it."], "members": [{"member": "F", "note": "Its own record lists a doubt. It's at O82, which its earlier steps chose, so other members may be at other sites of the glass. It's to the lowest product found. The path's own is +1.59 eV in r²SCAN+rVV10.", "r²SCAN+rVV10": -0.17, "HSE06-D3(BJ)": -0.12, "rev-vdW-DF2": -0.15, "RPBE": -0.24, "ωB97M-V": -0.14}, {"member": "Cl", "note": "Its own record lists a doubt. It's at O66, which its earlier steps chose, so other members may be at other sites of the glass. It's to the lowest product found. The lowest product also has Zn62–Cl94 and Zn73–Cl94 formed, and Ga83–Cl94 parted, compared with the higher form of the surface. This value counts from a form of the surface 0.34 eV below the prepared one in r²SCAN+rVV10. ", "HSE06-D3(BJ)": -0.43, "rev-vdW-DF2": -0.34, "RPBE": -0.36, "ωB97M-V": -0.31}, {"member": "Br", "note": "Its own record lists a doubt. It's at O66, which its earlier steps chose, so other members may be at other sites of the glass. It's to the lowest product found. The lowest product also has Zn62–Br94 and Zn73–Br94 formed, and Ga83–Br94 parted, compared with the higher form of the surface. This value counts from a form of the surface 0.40 eV below the prepared one in r²SCAN+rVV10. ", "HSE06-D3(BJ)": -0.68, "ωB97M-V": -0.51}]}]}